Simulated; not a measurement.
{"formula": "Cu2SiS3", "space_group": "Cmc2_1", "property": "doping limits", "method": {"name": "r²SCAN supercells of the charged native defects, at one k-point, corrected for their size, and set against HSE06's band edges, with the energies of some that come near setting a limit from a larger supercell of 144 atoms", "program": "VASP 6.6.1, with our DFT code for the band edges and the permittivity, and pydefect 0.10.1 for the correction", "known_error": "Where two crystals' limits differed by 0.75 eV or more, the one with the lower value had reached the higher measured carrier density in 26 of 26 p-type pairs, mostly against three oxides, and 36 of 47 n-type ones, and in wide gaps the limits can be too hopeful by 0.7 eV or more."}, "notes": ["The limits are from vacancies of Cu, Si and S; interstitial Cu, Si and S; the antisites S on Cu, S on Si, Cu on S, Si on Cu, Cu on Si and Si on S. Net charges are in brackets, with any spin. With its electrons paired, each is taken at its usual charges, or, if it has none, at growing charges of both signs, up to one that is too great for it, and beyond 4 only as far as its ions' full charges lead. Unpaired electrons are tried where one of those states has a level for them. A listed state needn't be the defect's stable one anywhere in the gap, and at a high charge may include carriers that the host traps beside it. The supercell has 72 atoms, and its images lie 10.9 Å apart. There, at one mean-value k-point, away from Γ, VASP relaxed 79 defect structures with PBEsol, and then, with r²SCAN, each defect's best at each charge that it held. A relaxation stops, often at its first step in the second functional, once it is predicted to gain under 4 meV more in the first or 8 meV in the second, and that gain is counted. One that runs out of steps may have up to 50 meV left. The size correction (after Kumagai and Oba) uses a static permittivity of 9.0 to 10.6 by axis.", "A limit is the Fermi level at which the first of these native defects costs nothing, and says nothing of whether a dopant dissolves or is shallow.", "The remaining notes are on the crystal's structure and ground state.", "r²SCAN puts Cu's and Ag's filled d levels too high, so such a compound's gap is typically 0.6 to 1.1 eV too narrow, and can close."], "caution": "Some of these results are doubtful; see the notes after them.", "structure": {"cell": {"a": 10.912, "b": 6.351, "c": 6.043}, "sites": [["Cu", "8b", 0.1614, 0.1638, 0], ["Si", "4a", 0, 0.3309, 0.471], ["S", "4a", 0, 0.3448, 0.8429], ["S", "8b", 0.1616, 0.177, 0.375]], "relaxed_in": "r²SCAN", "starting_structure": "a calculated one from the Materials Project"}, "values": {"host_band_gap_eV": 2.39, "p_type_limit_above_valence_band_eV": -0.44, "n_type_limit_below_conduction_band_eV": 1.15, "growth_for_these_limits": "the only one that competing phases leave"}, "ground_state": {"method": "r²SCAN", "program": "our DFT code", "energy_above_hull_meV_per_atom": 8, "magnetic_order": "none"}, "notes_on_the_results": {"notes": ["Aligned by the mean electrostatic potential, HSE06's valence-band top lies 0.74 eV below r²SCAN's, and its conduction-band bottom 0.09 eV above r²SCAN's, whose gap is 1.55 eV with the supercell's settings. The chemical potentials are bounded by the crystal's competing phases, calculated in our DFT code with r²SCAN at 0 K. Any lower form of its own formula is ignored. These energies put the crystal 8 meV per atom above its competing phases of other formulas, which is within the functional's error, so it is taken as level with them, which narrows the chemical potentials' range or fixes them.", "With r²SCAN, VASP also relaxed the defects that come within 0.2 eV of setting a limit in a larger supercell, of 144 atoms whose images lie 14.0 Å apart, and corrected them likewise. That changed their energies by −0.14 eV for Si on Cu (3+), +0.01 eV for interstitial Cu (+) and +0.03 eV for the Cu vacancy (−). The results include those changes, while the structures and the other defects' energies are the first cell's. The first cell alone gave a p-type limit of −0.49 eV and an n-type limit of 1.17 eV. In our tests, doubling the cell once more moved such defects' pinning levels by 0.03 eV on average, either way, and by 0.16 at most.", "p-type limit: −0.44 eV, counted from the valence-band top into the gap, and so inside the band. Only with the Fermi level there would Si on Cu (3+) cost nothing. This is with chemical potentials, counted from the elements at 0 K, of −0.03 eV for Cu, −0.28 eV for Si and −1.00 eV for S, in equilibrium with solid Cu₄Si from our own calculations, solid SiS₂ from the Materials Project and solid Cu₅Si₂S₇ (structure by analogy). The limit depends on how stable solid Cu₅Si₂S₇ really is, for which only a predicted structure was used.", "In that growth, with the Fermi level at the valence-band top, the formation energies, in the order in which the donors would pin it, are 1.33 eV for Si on Cu (3+), 0.59 eV for interstitial Cu (+), 1.73 eV for Si on Cu (2+, spin 1/2), 2.39 eV for interstitial Si (2+), 1.29 eV for Cu on S (+), 3.10 eV for S on Cu (+) and 3.27 eV for interstitial Si (+, spin 1/2). Si on Cu (3+) has 4 S at 2.17 to 2.24 Å, where Cu had 4 S at 2.27 to 2.31 Å.", "n-type limit: 1.15 eV, counted from the conduction-band bottom into the gap. With the Fermi level there, the Cu vacancy (−) costs nothing. This is in the same growth. The limit depends on how stable solid Cu₄Si and solid Cu₅Si₂S₇ really are, for which only a predicted structure was used.", "In that growth, with the Fermi level at the conduction-band bottom, the formation energies, in the order in which the acceptors would pin it, are −1.15 eV for the Cu vacancy (−), −1.27 eV for Cu on Si (2−, spin 1/2), −1.33 eV for Cu on Si (3−), −0.57 eV for the Si vacancy (3−, spin 1/2), −0.21 eV for the Si vacancy (4−), 0.05 eV for the S vacancy (2−), 0.06 eV for Si on S (2−), 0.39 eV for Si on S (−, spin 1/2), 1.22 eV for Cu on S (3−), 1.27 eV for Cu on S (2−, spin 1/2), 0.66 eV for the S vacancy (−, spin 1/2), 0.75 eV for Cu on S (−), 1.54 eV for interstitial S (2−) and 2.45 eV for interstitial S (−, spin 1/2). Where a defect costs more at a greater charge, by these energies it never takes that charge with the Fermi level in the gap. Around the Cu vacancy (−), its 4 nearest S (at first 2.27 to 2.31 Å away) move about 0.05 Å inwards.", "The S vacancy (2+), the S vacancy (+), interstitial Si (4+), interstitial Si (3+), S on Cu (3+), S on Cu (2+), S on Si (2+), S on Si (+), Cu on S (3+) and Cu on S (2+) are left out, since each doesn't hold that charge here, and takes electrons from the valence band or from distant atoms. Whether a defect holds a charge was tested only in PBEsol or r²SCAN, so a state that is left out might be held with the Fermi level between r²SCAN's band edge and HSE06's. The p-type limit lies beyond r²SCAN's own band edge, so such a state could pin the Fermi level sooner.", "Another form of this crystal is 2 meV per atom lower, so this one may be unstable to a distortion that this supercell can't hold."]}, "run_times": {"this_property": ["Our DFT code, r²SCAN single point (12 atoms, 48 k-points): 7 s on 4 vCPUs (AMD EPYC).", "Our DFT code, HSE06 single point with band energies (12 atoms, 60 k-points, bands at 7 k-points): 1.8 min on 16 vCPUs (AMD EPYC).", "Our DFT code, r²SCAN single point with band energies (12 atoms, 90 k-points, bands at 4 k-points): 15 s on 4 vCPUs (AMD EPYC).", "Our DFT code, r²SCAN DFPT Γ-point phonons, permittivity and Born charges with their ground state (12 atoms, 72 k-points, further k-points of its own for the field's response): 42 s on 16 vCPUs (AMD EPYC).", "pydefect, finite-size charge corrections, 103 runs: 2 to 3 s each on 4 vCPUs, summing to 3.9 min.", "Its runs, timed or not, include those on the perfect crystal, and any on an element, but not those behind its hull of competing phases."]}}